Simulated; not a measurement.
{"formula": "OsAl2", "space_group": "I4/mmm", "property": "relaxed structure and ground state", "method": {"name": "revPBE+D3", "program": "dft", "in_general": "The crystal is relaxed with density functional theory in a plane-wave PAW code, using revPBE+D3, with spin. That is revPBE, a GGA functional, with the D3(BJ) correction for dispersion forces. DFT starts from a learned potential's guess (PET-MAD or PET-OMat) where that lies near the starting structure, and from the starting structure too where the guess goes far. A few collinear magnetic orders are tried wherever a moment survives, and the relaxation keeps the starting symmetry unless such an order lowers it. All this is at 0 K, for perfectly ordered crystals, without zero-point energy, spin–orbit coupling or a Hubbard U."}, "values": {"volume_Å3_per_atom": 13.49, "density_g_per_cm3": 10.02, "formation_energy_eV_per_atom": -0.597, "band_gap_eV": 0.33, "least_direct_gap_eV": 1.32, "magnetic_order": "none"}, "structure": {"cell": {"a": 3.136, "c": 8.229}, "sites": [["Os", "2a", 0, 0, 0], ["Al", "4e", 0, 0, 0.3375]], "relaxed_in": "revPBE+D3", "starting_structure": "a calculated one from the Materials Project", "before_relaxation": {"space_group": "I4/mmm", "cell": {"a": 3.155, "c": 8.303}, "sites": [["Os", "2a", 0, 0, 0], ["Al", "4e", 0, 0, 0.3387]]}}, "notes_on_the_results": {"notes": ["Relaxed OsAl₂: space group I4/mmm, 3 atoms in the primitive cell, 13.49 Å³ per atom, 10.02 g/cm³", "Neighbours: Os has 10 Al (8 at 2.59 and 2 at 2.78 Å) and 4 Os at 3.14 Å. Al has 5 Os (4 at 2.59 and 1 at 2.78 Å) and 5 Al (4 at 2.64 and 1 at 2.67 Å).", "Formation energy: −0.597 eV per atom, from hcp Os (space group P6_3/mmc) and fcc Al (space group Fm-3m).", "Magnetism: no moments survive from a start with parallel spins.", "Band gap (revPBE+D3): 0.33 eV, indirect, from a point near k = (0.22, 0.22, 0) to a point near k = (0.31, 0.31, 1). The least direct gap is 1.32 eV, at a point near k = (0.5, 0.37, 0.48). Here k is in the reciprocal axes of the conventional cell."]}, "run_times": {"this_calculation": ["revPBE+D3 single point, 3 runs (3 atoms): from 5 s (200 k-points, spin-polarised) to 6 s (1,152 k-points) on 4 vCPUs (Intel Xeon), summing to 16 s.", "revPBE+D3 relaxation (3 atoms, 512 k-points, 5 steps): 6 s on 4 vCPUs (Intel Xeon).", "revPBE+D3 single point with band energies, 3 runs (3 atoms, 512 k-points): from 4 s (bands at 56 k-points) to 6 s (bands at 286 k-points) on 4 vCPUs (Intel Xeon), summing to 14 s.", "s-dftd3, D3 dispersion energies at several volumes (3 atoms): 2 s on 4 vCPUs (AMD EPYC).", "Together these used 2.5 vCPU-minutes."]}}